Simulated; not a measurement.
{"formula": "C18H36I20N4", "space_group": "P-1", "property": "effective masses", "method": {"name": "r²SCAN+rVV10 without spin–orbit coupling or phonons, as the bare bands' conductivity masses, averaged over each edge's carriers at 300 K", "program": "The DFT code and BoltzTraP2 26.3.1", "known_error": "In our tests against HSE06 with spin–orbit coupling, r²SCAN's mean masses were 8% off for the electrons of 12 semiconductors and 13% off for the holes of nine, which were mostly too light."}, "notes": ["A carrier's mass is the harmonic mean over directions.", "The distance to the next band is the least at one k-point, among the states within 0.1 eV of the edge.", "Spin–orbit coupling on its heavy atoms can change the masses markedly.", "Values are capped at 50 mₑ. A heavier mass is only rough, and the interpolation's noise can make it far too light.", "Coordinates of k are in the reciprocal axes of the conventional cell.", "The remaining notes are on the crystal's structure and ground state.", "With spin–orbit coupling a gap in r²SCAN+rVV10 is usually too narrow, so it needn't be nearer the real one than the gap without."], "caution": "Some of these results are doubtful; see the notes after them.", "values": {"electron_mass_mₑ": 0.44, "electron_masses_by_direction_mₑ": {"along a": 0.15, "at 7° from [01−1]": "over 50", "at 25° from the normal to the ac plane": "over 50"}, "electron_density_of_states_mass_mₑ": 2.5, "effective_density_of_conduction_states_at_300_K_per_cm3": 9.7e+19, "conduction_bottom_at": "zone-boundary point k = (0.5, −0.5, 0)", "distance_to_the_next_conduction_band_eV": 0.2, "hole_mass_mₑ": 2.2, "hole_masses_by_direction_mₑ": {"along b": 0.77, "at 3° from c": 21, "at 2° from the normal to the bc plane": 31}, "hole_density_of_states_mass_mₑ": 3.8, "effective_density_of_valence_states_at_300_K_per_cm3": 1.8e+20, "valence_top_at": "zone-boundary point k = (0, 0.5, −0.5)", "distance_to_the_next_valence_band_eV": 0.0}, "structure": {"cell": {"a": 9.165, "b": 9.553, "c": 15.173, "alpha": 92.19, "beta": 94.53, "gamma": 90.99}, "sites": [["C", "2i", 0.0445, 0.1028, 0.1129], ["C", "2i", 0.0708, 0.0248, 0.0259], ["C", "2i", 0.0714, 0.1454, 0.3075], ["C", "2i", 0.0893, 0.2125, 0.4019], ["C", "2i", 0.1683, 0.3569, 0.2452], ["C", "2i", 0.1629, 0.4264, 0.3384], ["C", "2i", 0.1909, 0.1257, 0.1652], ["C", "2i", 0.3367, 0.1809, 0.3035], ["C", "2i", 0.346, 0.2657, 0.3918], ["H", "2i", -0.0134, 0.258, 0.4194], ["H", "2i", -0.0101, 0.2015, 0.0994], ["H", "2i", 0.0332, 0.8286, 0.7265], ["H", "2i", 0.0284, 0.9608, 0.8505], ["H", "2i", 0.0536, 0.4638, 0.3486], ["H", "2i", 0.0668, 0.3707, 0.2042], ["H", "2i", 0.0819, 0.0319, 0.3074], ["H", "2i", 0.1227, 0.1357, 0.4504], ["H", "2i", 0.1326, 0.0933, 0.9853], ["H", "2i", 0.1397, 0.9341, 0.0397], ["H", "2i", 0.2404, 0.0249, 0.179], ["H", "2i", 0.24, 0.5148, 0.3476], ["H", "2i", 0.2602, 0.3962, 0.2109], ["H", "2i", 0.2663, 0.1862, 0.1284], ["H", "2i", 0.3456, 0.0687, 0.3129], ["H", "2i", 0.3783, 0.1991, 0.4465], ["H", "2i", 0.42, 0.2141, 0.2607], ["H", "2i", 0.4255, 0.3522, 0.3923], ["N", "2i", 0.1896, 0.2021, 0.2544], ["N", "2i", 0.202, 0.3247, 0.4063], ["I", "2i", 0.046, 0.7456, 0.2192], ["I", "2i", 0.1421, 0.5408, 0.9866], ["I", "2i", 0.2309, 0.448, 0.5547], ["I", "2i", 0.2795, 0.5945, 0.7187], ["I", "2i", 0.2815, 0.0132, 0.6171], ["I", "2i", 0.2969, 0.8578, 0.459], ["I", "2i", 0.2882, 0.2008, 0.7979], ["I", "2i", 0.3533, 0.7301, 0.2312], ["I", "2i", 0.383, 0.9275, 0.8831], ["I", "2i", 0.4857, 0.6754, 0.9581]], "relaxed_in": "r²SCAN+rVV10", "starting_structure": "a measured one from the Crystallography Open Database"}, "ground_state": {"method": "r²SCAN+rVV10", "program": "dft", "energy_above_hull_meV_per_atom": 119, "magnetic_order": "none"}, "notes_on_the_results": {"notes": ["Electrons, whose edge lies at the zone-boundary point k = (0.5, −0.5, 0): 0.15 mₑ along a, 62 at 7° from [01−1] and 190 at 25° from the normal to the ac plane, with a harmonic mean of 0.44. Their density-of-states mass, with all bands and valleys, is 2.47 mₑ. At the edge's own wavevector, the next band lies 0.21 eV higher. Among the states within 0.1 eV of the edge, that vertical distance falls to about 0.20 eV.", "HSE06 puts the conduction bottom at zone-boundary point k = (0.5, 0.5, −0.5), so the electrons' masses may differ from these.", "HSE06 puts the valence top at zone-boundary point k = (0.5, 0.5, −0.5), so the holes' masses may differ from these.", "The remaining notes are on the crystal's structure and ground state.", "The ground state's band edges weren't searched for again with spin–orbit coupling, so its gap with that may be too wide.", "At its size, the gap in r²SCAN+rVV10 is typically 20 to 40% too narrow, by our tests, and can be under half the real one."]}, "run_times": {"this_property": ["r²SCAN+rVV10 single point with band energies, 6 runs (78 atoms, 8 k-points): from 35 s (bands at 26 k-points) to 5.7 min (bands at 320 k-points) on 16 vCPUs (Intel Xeon), summing to 24 min.", "BoltzTraP2, band interpolation and Boltzmann transport (78 atoms, 11 bands, 731 irreducible k-points): 29 s on 4 vCPUs (AMD EPYC).", "Together these used 6.5 vCPU-hours."]}}